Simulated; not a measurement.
{"formula": "MgF2", "space_group": "Pa-3", "property": "electronic permittivity and Born charges", "method": {"name": "HSE06 perturbation theory, with the ions held, on the structure from r²SCAN", "program": "dft", "known_error": "In our tests of HSE06 on 19 crystals without moments, the electronic permittivity was typically 2% from the measured one, and at worst 35% too low."}, "notes": ["The indices and the reflectance, at normal incidence, hold well below the gap and above the vibrations, and the polarisability is by Clausius and Mossotti's relation.", "Tensors have x along a and y in the plane of a and b, and a Born tensor is that of the atom at its site's listed position, with a row for each direction of the field.", "The structure's stability wasn't tested in HSE06.", "The remaining notes are on the crystal's structure and ground state.", "A real form can lie above another if it is made at high pressure or temperature. DFT can also misrank two forms, as r²SCAN puts rutile above anatase, and hcp Co above bcc.", "The gap of a halide in r²SCAN is typically 25 to 35% too narrow, by our tests."], "structure": {"cell": {"a": 4.936}, "sites": [["Mg", "4a", 0, 0, 0], ["F", "8c", 0.341, 0.341, 0.341]], "relaxed_in": "r²SCAN", "starting_structure": "a calculated one from the Materials Project"}, "values": {"electronic_permittivity": 2.01, "refractive_index": 1.42, "principal_refractive_indices": [1.418, 1.418, 1.418], "birefringence": 0.0, "reflectance_below_the_gap": 0.03, "electronic_polarisability_Å3_per_formula_unit": 1.81, "electronic_permittivity_tensor": [[2.01, 0, 0], [0, 2.01, 0], [0, 0, 2.01]], "born_charges_e": [{"site": "Mg", "mean": 2.08, "tensor": [[2.08, -0.03, -0.02], [-0.02, 2.08, -0.03], [-0.03, -0.02, 2.08]]}, {"site": "F", "mean": -1.04, "tensor": [[-1.04, 0.07, 0.08], [0.08, -1.04, 0.07], [0.07, 0.08, -1.04]]}]}, "measured": ["Measured on MgF2 (rutile, P42/mnm): electronic permittivity 1.91.", "Measured on MgF2 (rutile, P42/mnm): electronic permittivity 1.9.", "Measured on MgF2 (P42/mnm): refractive index 1.39 (at 633 nm).", "Measured on MgF2 (P42/mnm): refractive index 1.389 (polycrystal, at 587.6 nm, hot-pressed, Irtran 1).", "Measured on MgF2 (P42/mnm): refractive index 1.38 (approximate).", "Measured on MgF2 (P42/mnm): size of the birefringence 0.012 (single crystal, green light, optically positive).", "Measured on MgF2 (P42/mnm): size of the birefringence 0.012 (single crystal, at 589.3 nm)."], "ground_state": {"method": "r²SCAN", "program": "dft", "energy_above_hull_meV_per_atom": 57, "magnetic_order": "none"}, "notes_on_the_results": {"notes": ["The remaining notes are on the crystal's structure and ground state.", "The crystal lies 57 meV per atom above another structure of this formula, one from the Materials Project in space group P4_2/mnm."]}, "run_times": {"this_property": ["HSE06 single point (12 atoms, 3×3×3 k-mesh): 8 s on 16 vCPUs (AMD EPYC).", "HSE06 DFPT permittivity and Born charges with their ground state (12 atoms, 3×3×3 k-mesh): 27 s on 16 vCPUs (AMD EPYC).", "Together these used 9.3 vCPU-minutes."]}}